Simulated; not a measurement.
{"formula": "Ba4ScNb3O12", "space_group": "Im-3m", "property": "relaxed structure and formation energy", "method": {"name": "r²SCAN", "program": "dft", "known_error": "On oxides and halides in our tests, it missed measured formation enthalpies by 0.07 eV per atom and volumes by 1% on average. Its competing phases and elements may have used any of our builds. Put on one zero, their energies agreed within 0.13 meV per atom in nine of ten, but about one magnetic run in fifty ended in another state."}, "notes": ["A learned potential took the relaxation's first steps, and DFT finished it. No distortion of lower symmetry was looked for, except any that an order of spins or orbitals brings, so the crystal may be unstable against one.", "The hull is built from a list of measured and predicted phases of these elements, in the same method. Most of those were relaxed by a learned potential and then loosely by DFT, which in a few left the potential's cell as it was.", "In our tests the cohesive energies of 22 transition metals missed by 0.4 eV per atom on average, and a compound carries its elements' errors in proportion.", "The states at the Fermi level are averaged over about 0.1 eV.", "A label such as O1 counts that element's sites, in the structure's order.", "The formation energy is relative to bcc Ba, hcp Sc (ferromagnetic in r²SCAN, unlike the real metal; the moments lower that metal by about 40 meV per Sc atom), bcc Nb and O₂ molecules.", "Our list of phases has no other structure of this formula, so none was compared.", "Without a U, r²SCAN can turn an insulating oxide or halide with moments into a metal.", "r²SCAN can give a metal moments that are too large, or that the real one lacks, and can choose the wrong order."], "caution": "Some of these results are doubtful; see the notes after them.", "structure": {"cell": {"a": 8.22}, "sites": [["Ba", "8c", 0.25, 0.25, 0.25], ["Sc", "2a", 0, 0, 0], ["Nb", "6b", 0, 0.5, 0.5], ["O", "12d", 0.25, 0, 0.5], ["O", "12e", 0.2571, 0, 0]], "relaxed_in": "r²SCAN", "before_relaxation": {"source": "a calculated one from the Alexandria database", "space_group": "Im-3m", "cell": {"a": 8.322}, "sites": [["Ba", "8c", 0.25, 0.25, 0.25], ["Sc", "2a", 0, 0, 0], ["Nb", "6b", 0, 0.5, 0.5], ["O", "12d", 0.25, 0, 0.5], ["O", "12e", 0.2562, 0, 0]]}}, "values": {"formation_energy_eV_per_atom": -3.258, "energy_above_hull_meV_per_atom": 12, "cohesive_energy_eV_per_atom": 6.54, "band_gap_eV": 0.0, "states_at_fermi_level_per_eV_per_atom": 0.27, "unenhanced_sommerfeld_coefficient_mJ_per_K2_per_mol_of_atoms": 0.63, "density_g_per_cm3": 6.37, "volume_Å3_per_atom": 13.89, "magnetic_order": "ferromagnetic", "kind_of_order_is_decided_in_this_method": false, "net_moment_μB_per_formula_unit": 0.61, "dimensions_of_bonding": 3, "is_polar": false, "nearest_neighbours_Å": {"Nb–O": 2.0, "Sc–O": 2.11, "Ba–O": 2.91}, "neighbours": {"Ba": "12 O at 2.91 Å [BaO₁₂ cuboctahedron]", "Sc": "6 O at 2.11 Å [ScO₆ octahedron]", "Nb": "6 O (2 at 2.00 and 4 at 2.06 Å) [NbO₆ octahedron]", "O1": "2 Nb at 2.06 Å (180° apart) and 4 Ba at 2.91 Å", "O2": "1 Nb at 2.00 Å, 1 Sc at 2.11 Å (Nb–O–Sc 180°) and 4 Ba at 2.91 Å"}, "shortest_distances_of_other_pairs_Å": {"Ba–Sc": 3.56, "Ba–Nb": 3.56}, "lowest_mixture_of_other_formulas": [{"formula": "BaNbO3", "space_group": "Pm-3m", "share_of_atoms": 0.5, "formation_energy_eV_per_atom": -3.116, "structure_is_from": "the Materials Project"}, {"formula": "Ba2ScNbO6", "space_group": "Fm-3m", "share_of_atoms": 0.5, "formation_energy_eV_per_atom": -3.423, "structure_is_from": "the Materials Project"}], "energy_above_that_mixture_meV_per_atom": 12}, "notes_on_the_results": {"notes": ["Through its 12 O, Ba shares faces with 6 Ba, 2 Sc and 6 Nb, and corners with 12 Ba. Through its 6 O, Sc shares faces with 8 Ba, and corners with 6 Nb. Through its 6 O, Nb shares faces with 8 Ba, and corners with 2 Sc and 4 Nb (Nb–O–Nb 180°).", "The magnetic order is undecided, since the lowest states are too close to rank with confidence.", "Its Fermi level lies about 0.7 eV above a gap of about 2.8 eV, with 2 electrons between them for every 20 atoms."]}, "run_times": {"relaxation_and_ground_state": ["The learned potential PET-MAD, first guess at the structure, which DFT may not use (20 atoms): 12 s on 4 vCPUs (AMD EPYC).", "r²SCAN single point, 6 runs: from 8 s (20 atoms, 4×4×4 k-mesh, light settings) to 48 s (40 atoms, 32 k-points, spin-polarised, light settings) on 4 vCPUs (AMD EPYC), summing to 1.9 min.", "r²SCAN single point, 3 runs (spin-polarised): from 13 s (20 atoms, 7×7×7 k-mesh) to 48 s (40 atoms, 32 k-points, light settings) on 16 vCPUs (AMD EPYC), summing to 78 s.", "r²SCAN relaxation, 2 runs (20 atoms, 6×6×6 k-mesh, spin-polarised, 4 steps): 17 to 20 s each on 16 vCPUs (AMD EPYC).", "r²SCAN single point with band energies (20 atoms, 7×7×7 k-mesh, bands at 47 k-points, spin-polarised): 17 s on 16 vCPUs (AMD EPYC).", "Together these used 44 vCPU-minutes."]}}